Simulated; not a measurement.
{"formula": "BaIrCuGa2", "space_group": "P4/mmm", "property": "Mössbauer parameters", "of": {"nucleus": "193Ir"}, "method": {"name": "r²SCAN", "program": "dft", "known_error": "These runs use's own PAW data, which differ from the ground state's."}, "notes": ["Spin–orbit coupling is left out, which can move the gradients at and beside Ir. In our tests it moved some heavy elements' by next to nothing, and Bi's in Bi₂Se₃ by over half."], "values": {"sites": {"Ir": {"isomer_shift_mm_per_s": 0.54, "quadrupole_splitting_mm_per_s": -0.84, "Vzz_1e21_V_per_m2": -5.42, "asymmetry": 0, "Vzz_axis": "along c (towards a neighbouring Cu)"}}}, "structure": {"cell": {"a": 4.737, "c": 5.072}, "sites": [["Ba", "1a", 0, 0, 0], ["Ir", "1d", 0.5, 0.5, 0.5], ["Cu", "1c", 0.5, 0.5, 0], ["Ga", "2e", 0, 0.5, 0.5]], "relaxed_in": "r²SCAN", "starting_structure": "a calculated one from the Alexandria database"}, "ground_state": {"method": "r²SCAN", "program": "dft", "energy_above_hull_meV_per_atom": 75, "magnetic_order": "none"}, "notes_on_the_results": {"notes": ["The parameters are for atoms at rest. Velocities are for the γ ray of 73 keV. The splitting has the sign of eQVzz, for the ground level's tabulated quadrupole moment Q of +751 mb (Stone, IAEA, INDC(NDS)-0833, 2021).", "By Löwdin's projections in the DFT code, Ir's d orbitals hold 8.11 electrons, and dxy + dx²−y² − (dxz + dyz)/2 − dz² is −0.24, with z along the axis of Vzz. These counts move charge from anions to cations, so they compare only between sites with like neighbours, and to about 0.03 electron. A positive imbalance makes Vzz more positive, but uneven p orbitals, which aren't counted, often outweigh it.", "The isomer shift is against Ir metal, from the density at the nucleus by a straight line that is fitted to the measured shifts of 7 sites. So few sites make the known error itself unsure, and five of them are complex ions, which we calculated in salts of our own choice."]}, "run_times": {"this_property": ["r²SCAN single point with electric field gradients (5 atoms, 3,528 k-points): 84 s on 4 vCPUs (Intel Xeon).", "r²SCAN single point with electric field gradients on a coarser k-mesh as a check (5 atoms, 1,568 k-points): 16 s on 4 vCPUs (Intel Xeon).", "r²SCAN single point (5 atoms, 768 k-points): 17 s on 4 vCPUs (AMD EPYC).", "Together these used 7.8 vCPU-minutes."]}}